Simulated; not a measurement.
{"formula": "CsKGeSe3", "space_group": "C2/m", "property": "spin–orbit splittings at the band edges", "method": {"name": "r²SCAN with spin–orbit coupling", "program": "dft", "known_error": "In our tests on 11 semiconductors with no atom heavier than tellurium, r²SCAN's split-off energies were typically 5% under the measured ones (in Carrier and Wei, arXiv:cond-mat/0403409), while its gaps are usually too narrow, and its spin splittings have had only one test against measurement (Sakano et al., arXiv:1205.3005)."}, "notes": ["The bands, and so the gap, were made self-consistent with spin–orbit coupling, with no atom moved.", "The crystal has an inversion, which with time reversal keeps every level twofold, so no band's spins are split.", "Coordinates of k are in the reciprocal axes of the conventional cell.", "The remaining notes are on the crystal's structure and ground state.", "The gap in r²SCAN+rVV10 is typically 20 to 30% too narrow, by our tests."], "structure": {"cell": {"a": 13.976, "b": 7.156, "c": 10.158, "beta": 126.86}, "sites": [["Cs", "4i", 0.1975, 0, 0.824], ["K", "4i", 0.415, 0, 0.6351], ["Ge", "4i", 0.1256, 0, 0.1925], ["Se", "4g", 0, 0.2496, 0], ["Se", "4i", 0.1212, 0, 0.4144], ["Se", "4i", 0.3118, 0, 0.2502]], "relaxed_in": "r²SCAN+rVV10", "starting_structure": "a calculated one from the Open Quantum Materials Database"}, "values": {"r²SCAN_gap_without_the_coupling_eV": 1.82, "r²SCAN_gap_with_the_coupling_eV": 1.79, "valence_top_at": "zone-boundary point k = (0, 0, 0.5)", "conduction_bottom_at": "zone-boundary point k = (1, 0, −0.5)", "valence_spin_splitting_meV": 0, "valence_spin_splitting_coefficient_α_eV_Å": 0, "conduction_spin_splitting_meV": 0, "conduction_spin_splitting_coefficient_α_eV_Å": 0}, "ground_state": {"method": "r²SCAN+rVV10", "program": "dft", "energy_above_hull_meV_per_atom": 1, "magnetic_order": "none"}, "notes_on_the_results": {"notes": ["Without the coupling, neither edge is a threefold level that lies clear of the other bands, so no split-off energy is given."]}, "run_times": {"this_property": ["r²SCAN single point, 2 runs (12 atoms): 10 s (30 k-points) and 24 s (108 k-points) on 4 vCPUs (Intel Xeon).", "r²SCAN single point with band energies, 2 runs (12 atoms, 30 k-points): 13 s (bands at 73 k-points) and 14 s (bands at 38 k-points) on 16 vCPUs (Intel Xeon).", "r²SCAN+SOC single point with band energies (12 atoms, 30 k-points, with a search for the band edges over many further k-points): 25 s on 16 vCPUs (Intel Xeon).", "Together these used 16 vCPU-minutes."]}}